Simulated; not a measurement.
{"formula": "HgCd2Se2S", "space_group": "Cmc2_1", "property": "infrared spectrum", "method": {"name": "r²SCAN+rVV10, from the harmonic vibrations at Γ and the Born charges, with the response to a field in r²SCAN", "program": "dft", "known_error": "In our tests of r²SCAN on 200 measured infrared and Raman lines of 41 crystals, half of the frequencies were within 1.6% and nine in ten within 7%, soft ones worst, but no intensity was compared with a measurement."}, "notes": ["By symmetry, the optical modes are 8A2, seen in Raman spectra alone; and 9A1 + 7B1 + 9B2, seen in both Raman and infrared spectra.", "Only a few kinds of bond are examined in naming a mode's motion, so it may also stretch others.", "The lines are at their harmonic, transverse frequencies. Stability away from Γ wasn't calculated. Intensities are areas, averaged over directions and for a mole of the formula as it's written. A relative one has the largest as 100, and is null where symmetry forbids the line. Brackets give the direction of the field that is absorbed. Only the main shares of the kinetic energy are given.", "The values leave out spin–orbit coupling.", "The remaining notes are on the crystal's structure and ground state.", "Without spin–orbit coupling, a narrow gap in r²SCAN+rVV10 of a compound of Sb, Te, Hg or Tl can be too wide as well as too narrow."], "caution": "Some of these results are doubtful; see the notes after them.", "structure": {"cell": {"a": 12.792, "b": 7.381, "c": 6.971}, "sites": [["Hg", "4a", 0, 0.1589, 0], ["Cd", "8b", 0.162, 0.328, 0.4823], ["Se", "8b", 0.166, 0.3331, 0.8616], ["S", "4a", 0, 0.1644, 0.3664]], "relaxed_in": "r²SCAN+rVV10", "starting_structure": "a calculated one from the Alexandria database"}, "values": {"infrared_active_lines": 25, "strongest_line_cm-1": 165, "its_intensity_km_per_mol": 246, "total_intensity_km_per_mol": 1369, "highest_polar_longitudinal_frequency_cm-1": 290, "lines": [{"frequency_cm-1": 25, "symmetry": "A2", "relative_intensity": null, "raman_active": true, "kinetic_energy": "Hg 57%, Cd 22%, Se 19%"}, {"frequency_cm-1": 25, "symmetry": "A1 (∥ c)", "relative_intensity": 0, "raman_active": true, "kinetic_energy": "Hg 60%, Cd 23%"}, {"frequency_cm-1": 37, "symmetry": "B2 (∥ b)", "relative_intensity": 0, "raman_active": true, "kinetic_energy": "Hg 67%, Cd 20%"}, {"frequency_cm-1": 38, "symmetry": "A1 (∥ c)", "relative_intensity": 1, "raman_active": true, "kinetic_energy": "Hg 52%, Cd 31%, Se 15%"}, {"frequency_cm-1": 43, "symmetry": "B1 (∥ a)", "relative_intensity": 4, "raman_active": true, "kinetic_energy": "Cd 45%, Hg 42%"}, {"frequency_cm-1": 47, "symmetry": "A2", "relative_intensity": null, "raman_active": true, "kinetic_energy": "Cd 62%, Se 21%"}, {"frequency_cm-1": 48, "symmetry": "A1 (∥ c)", "relative_intensity": 0, "raman_active": true, "kinetic_energy": "Cd 59%, Se 21%, Hg 20%"}, {"frequency_cm-1": 49, "symmetry": "B2 (∥ b)", "relative_intensity": 0, "raman_active": true, "kinetic_energy": "Cd 43%, Hg 39%"}, {"frequency_cm-1": 52, "symmetry": "B1 (∥ a)", "relative_intensity": 0, "raman_active": true, "kinetic_energy": "Cd 75%, Se 25%"}, {"frequency_cm-1": 55, "symmetry": "A2", "relative_intensity": null, "raman_active": true, "kinetic_energy": "Cd 77%, Se 16%"}, {"frequency_cm-1": 106, "symmetry": "B2 (∥ b)", "relative_intensity": 2, "raman_active": true, "kinetic_energy": "Cd 47%, Hg 38%"}, {"frequency_cm-1": 110, "symmetry": "A2", "relative_intensity": null, "raman_active": true, "kinetic_energy": "Cd 70%, Hg 19%"}, {"frequency_cm-1": 110, "symmetry": "B1 (∥ a)", "relative_intensity": 2, "raman_active": true, "kinetic_energy": "Cd 72%, Hg 18%"}, {"frequency_cm-1": 116, "symmetry": "A1 (∥ c)", "relative_intensity": 0, "raman_active": true, "kinetic_energy": "Cd 73%, Hg 22%"}, {"frequency_cm-1": 116, "symmetry": "B2 (∥ b)", "relative_intensity": 2, "raman_active": true, "kinetic_energy": "Cd 73%"}, {"frequency_cm-1": 159, "symmetry": "A2", "relative_intensity": null, "raman_active": true, "kinetic_energy": "Se 80%"}, {"frequency_cm-1": 159, "symmetry": "A1 (∥ c)", "relative_intensity": 78, "raman_active": true, "kinetic_energy": "Se 74%, Cd 20%"}, {"frequency_cm-1": 159, "symmetry": "B1 (∥ a)", "relative_intensity": 100, "raman_active": true, "kinetic_energy": "Se 67%, Cd 26%"}, {"frequency_cm-1": 165, "symmetry": "B2 (∥ b)", "relative_intensity": 100, "raman_active": true, "kinetic_energy": "Se 62%, Cd 33%"}, {"frequency_cm-1": 170, "symmetry": "A1 (∥ c)", "relative_intensity": 53, "raman_active": true, "kinetic_energy": "Se 65%, Cd 29%"}, {"frequency_cm-1": 173, "symmetry": "B1 (∥ a)", "relative_intensity": 7, "raman_active": true, "kinetic_energy": "Se 85%"}, {"frequency_cm-1": 176, "symmetry": "A2", "relative_intensity": null, "raman_active": true, "kinetic_energy": "Se 78%, Cd 21%"}, {"frequency_cm-1": 181, "symmetry": "B2 (∥ b)", "relative_intensity": 13, "raman_active": true, "kinetic_energy": "Se 76%, Cd 21%"}, {"frequency_cm-1": 185, "symmetry": "A2", "relative_intensity": null, "raman_active": true, "kinetic_energy": "Se 75%, Cd 25%"}, {"frequency_cm-1": 186, "symmetry": "B2 (∥ b)", "relative_intensity": 3, "raman_active": true, "kinetic_energy": "Se 78%, Cd 20%"}, {"frequency_cm-1": 187, "symmetry": "A1 (∥ c)", "relative_intensity": 3, "raman_active": true, "kinetic_energy": "Se 76%, Cd 21%"}, {"frequency_cm-1": 188, "symmetry": "B1 (∥ a)", "relative_intensity": 0, "raman_active": true, "kinetic_energy": "Se 77%, Cd 23%"}, {"frequency_cm-1": 239, "symmetry": "A1 (∥ c)", "relative_intensity": 62, "raman_active": true, "kinetic_energy": "S 87%", "motion": "stretches Hg–S"}, {"frequency_cm-1": 246, "symmetry": "B2 (∥ b)", "relative_intensity": 56, "raman_active": true, "kinetic_energy": "S 89%", "motion": "stretches Hg–S"}, {"frequency_cm-1": 267, "symmetry": "A1 (∥ c)", "relative_intensity": 0, "raman_active": true, "kinetic_energy": "S 90%", "motion": "stretches Hg–S and Cd–S"}, {"frequency_cm-1": 270, "symmetry": "A2", "relative_intensity": null, "raman_active": true, "kinetic_energy": "S 88%", "motion": "stretches Cd–S"}, {"frequency_cm-1": 271, "symmetry": "B2 (∥ b)", "relative_intensity": 3, "raman_active": true, "kinetic_energy": "S 94%", "motion": "stretches Hg–S"}, {"frequency_cm-1": 276, "symmetry": "B1 (∥ a)", "relative_intensity": 64, "raman_active": true, "kinetic_energy": "S 86%", "motion": "stretches Cd–S"}]}, "ground_state": {"method": "r²SCAN+rVV10", "program": "dft", "energy_above_hull_meV_per_atom": 29, "magnetic_order": "none"}, "notes_on_the_results": {"notes": ["The second strongest line, at 159 cm⁻¹, is 100% as strong as the strongest, so a small error could make them change places.", "The Born charges, as means over directions and each element's atoms, are 2.67 for Hg, 2.24 for Cd, −2.28 for Se and −2.59 for S."]}, "run_times": {"this_property": ["r²SCAN+rVV10 finite-difference Γ-point phonons with their ground state (12 atoms, 120 k-points): 6.3 min on 16 vCPUs (AMD EPYC).", "r²SCAN DFPT permittivity and Born charges with their ground state (12 atoms, 120 k-points, further k-points of its own for the field's response): 2.1 min on 16 vCPUs (AMD EPYC).", "Together these used 2.3 vCPU-hours."]}}